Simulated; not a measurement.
{"series": "Ions by the loss of Cl from MF3Cl, in the gas", "what_changes": "the central atom, M", "about": "These values are gathered from the members' own records, and the series may have further members that aren't given here. A pair of members is compared in the methods that have both. The methods disagree on it if two put it in opposite orders, each by more than any stated margin, and it's otherwise too close to tell if one is within that margin. Signs are counted likewise. A percentage is null where the mean size is within the margin. Agreement between methods doesn't show that they're right.", "quantities": [{"quantity": "the threshold at 0 K of dissociative attachment, with the electron on what is lost, in eV", "methods_and_checks": ["A threshold is the least energy that an electron has to bring for the parts at rest, with no barrier or resonance calculated, and a negative one means that the step gives out energy. Single points in PySCF, in a triple-zeta basis with diffuse functions (quadruple zeta for CCSD(T)), on ωB97X-D3(BJ) structures, with a shared spin–orbit shift and, unless the value is vertical, zero-point energy. A member may never have been made. Each ion has the lowest form that any start reached. Other isomers weren't searched for, and may lie lower. Thresholds of attachment aren't checked against measurements."], "members": [{"member": "e⁻ + TiF3Cl → TiF3 + Cl⁻", "ωB97M-V": 0.31, "PBE0-D3(BJ)": 0.49, "r²SCAN-D4": 0.81, "B2GP-PLYP-D3(BJ)": 0.55, "CCSD(T)": 0.55}, {"member": "e⁻ + ZrF3Cl → ZrF3 + Cl⁻", "ωB97M-V": 1.5, "PBE0-D3(BJ)": 1.52, "r²SCAN-D4": 1.55, "B2GP-PLYP-D3(BJ)": 1.59, "CCSD(T)": 1.56}, {"member": "e⁻ + HfF3Cl → HfF3 + Cl⁻", "ωB97M-V": 1.75, "PBE0-D3(BJ)": 1.71, "r²SCAN-D4": 1.74, "B2GP-PLYP-D3(BJ)": 1.79, "CCSD(T)": 1.76}, {"member": "e⁻ + TaF3Cl → TaF3 + Cl⁻", "ωB97M-V": 0.49, "PBE0-D3(BJ)": 0.72, "r²SCAN-D4": 0.86, "B2GP-PLYP-D3(BJ)": 0.62, "CCSD(T)": 0.49}, {"member": "e⁻ + MoF3Cl → MoF3 + Cl⁻", "ωB97M-V": -0.33, "PBE0-D3(BJ)": -0.2, "r²SCAN-D4": -0.05, "B2GP-PLYP-D3(BJ)": -0.21, "CCSD(T)": -0.31}, {"member": "e⁻ + WF3Cl → WF3 + Cl⁻", "note": "The triplet of WF3Cl lies too close to its singlet to be sure of its spin. The doublet of WF3 lies too close to its quartet to be sure of its spin.", "ωB97M-V": 0.31, "PBE0-D3(BJ)": 0.19, "r²SCAN-D4": 0.45, "B2GP-PLYP-D3(BJ)": 0.38, "CCSD(T)": 0.3}, {"member": "e⁻ + RuF3Cl → RuF3 + Cl⁻", "note": "The singlet of RuF3Cl lies too close to its quintet to be sure of its spin.", "ωB97M-V": -1.38, "PBE0-D3(BJ)": -1.03, "r²SCAN-D4": -0.65, "B2GP-PLYP-D3(BJ)": -1.1, "CCSD(T)": -1.12}, {"member": "e⁻ + IrF3Cl → IrF3 + Cl⁻", "ωB97M-V": -0.81, "PBE0-D3(BJ)": -0.51, "r²SCAN-D4": -0.22, "B2GP-PLYP-D3(BJ)": -0.62, "CCSD(T)": -0.69}, {"member": "e⁻ + CF3Cl → CF3 + Cl⁻", "ωB97M-V": 0.19, "PBE0-D3(BJ)": 0.1, "r²SCAN-D4": 0.01, "B2GP-PLYP-D3(BJ)": 0.04, "CCSD(T)": 0.16}, {"member": "e⁻ + SiF3Cl → SiF3 + Cl⁻", "ωB97M-V": 1.52, "PBE0-D3(BJ)": 1.39, "r²SCAN-D4": 1.36, "B2GP-PLYP-D3(BJ)": 1.43, "CCSD(T)": 1.53}, {"member": "e⁻ + GeF3Cl → GeF3 + Cl⁻", "ωB97M-V": 0.37, "PBE0-D3(BJ)": 0.41, "r²SCAN-D4": 0.35, "B2GP-PLYP-D3(BJ)": 0.46, "CCSD(T)": 0.56}, {"member": "e⁻ + SnF3Cl → SnF3 + Cl⁻", "ωB97M-V": -0.04, "PBE0-D3(BJ)": -0.03, "r²SCAN-D4": -0.09, "B2GP-PLYP-D3(BJ)": 0.0, "CCSD(T)": 0.11}, {"member": "e⁻ + SF3Cl → SF3 + Cl⁻", "ωB97M-V": -1.18, "PBE0-D3(BJ)": -1.17, "r²SCAN-D4": -1.2, "B2GP-PLYP-D3(BJ)": -1.27, "CCSD(T)": -1.15}], "agreement": {"margin": 0.05, "all methods": {"on_each_member's_sign": {"agree": 10, "disagree": 1, "too_close_to_tell": 2}, "on_each_pair's_order": {"agree": 69, "disagree": 5, "too_close_to_tell": 4}}, "PBE0-D3(BJ) against ωB97M-V": {"on_each_member's_sign": {"agree": 12, "disagree": 0, "too_close_to_tell": 1}, "on_each_pair's_order": {"agree": 74, "disagree": 2, "too_close_to_tell": 2}, "mean_difference": 0.0685, "mean_absolute_difference_as_percent_of_the_mean_size": 16.2, "mean_absolute_difference_in_changes_between_members_as_percent_of_their_mean_size": 16.0}, "r²SCAN-D4 against ωB97M-V": {"on_each_member's_sign": {"agree": 10, "disagree": 0, "too_close_to_tell": 3}, "on_each_pair's_order": {"agree": 71, "disagree": 3, "too_close_to_tell": 4}, "mean_difference": 0.171, "mean_absolute_difference_as_percent_of_the_mean_size": 30.5, "mean_absolute_difference_in_changes_between_members_as_percent_of_their_mean_size": 29.7}, "B2GP-PLYP-D3(BJ) against ωB97M-V": {"on_each_member's_sign": {"agree": 11, "disagree": 0, "too_close_to_tell": 2}, "on_each_pair's_order": {"agree": 73, "disagree": 2, "too_close_to_tell": 3}, "mean_difference": 0.0738, "mean_absolute_difference_as_percent_of_the_mean_size": 15.9, "mean_absolute_difference_in_changes_between_members_as_percent_of_their_mean_size": 12.9}, "CCSD(T) against ωB97M-V": {"on_each_member's_sign": {"agree": 12, "disagree": 0, "too_close_to_tell": 1}, "on_each_pair's_order": {"agree": 71, "disagree": 2, "too_close_to_tell": 5}, "mean_difference": 0.0808, "mean_absolute_difference_as_percent_of_the_mean_size": 11.1, "mean_absolute_difference_in_changes_between_members_as_percent_of_their_mean_size": 9.9}}}, {"quantity": "the threshold at 0 K of dissociative ionisation, in eV", "methods_and_checks": ["A threshold is the least energy that an electron has to bring for the parts at rest, with no barrier or resonance calculated, and a negative one means that the step gives out energy. Single points in PySCF, in a triple-zeta basis with diffuse functions (quadruple zeta for CCSD(T)), on ωB97X-D3(BJ) structures, with a shared spin–orbit shift and, unless the value is vertical, zero-point energy. A member may never have been made. Each ion has the lowest form that any start reached. Other isomers weren't searched for, and may lie lower. The check that follows covers only the members that are marked as within it. On 16 measured thresholds of dissociative ionisation (of halomethanes, three hydrides and three carbonyls), ωB97M-V is off by a mean of 0.25 eV (2.1%), which passes the limit of 3% that was set beforehand, as do its trends."], "members": [{"member": "e⁻ + TiF3Cl → TiF3⁺ + Cl + 2 e⁻", "ωB97M-V": 13.37, "PBE0-D3(BJ)": 13.38, "r²SCAN-D4": 13.43, "B2GP-PLYP-D3(BJ)": 13.42, "CCSD(T)": 13.47}, {"member": "e⁻ + ZrF3Cl → ZrF3⁺ + Cl + 2 e⁻", "ωB97M-V": 12.97, "PBE0-D3(BJ)": 12.96, "r²SCAN-D4": 12.97, "B2GP-PLYP-D3(BJ)": 13.03, "CCSD(T)": 13.02}, {"member": "e⁻ + HfF3Cl → HfF3⁺ + Cl + 2 e⁻", "ωB97M-V": 13.33, "PBE0-D3(BJ)": 13.28, "r²SCAN-D4": 13.36, "B2GP-PLYP-D3(BJ)": 13.35, "CCSD(T)": 13.32}, {"member": "e⁻ + TaF3Cl → TaF3⁺ + Cl + 2 e⁻", "ωB97M-V": 12.36, "PBE0-D3(BJ)": 12.34, "r²SCAN-D4": 12.41, "B2GP-PLYP-D3(BJ)": 12.32, "CCSD(T)": 12.28}, {"member": "e⁻ + MoF3Cl → MoF3⁺ + Cl + 2 e⁻", "ωB97M-V": 12.8, "PBE0-D3(BJ)": 12.85, "r²SCAN-D4": 12.84, "B2GP-PLYP-D3(BJ)": 12.8, "CCSD(T)": 12.77}, {"member": "e⁻ + WF3Cl → WF3⁺ + Cl + 2 e⁻", "note": "The methods disagree on the spin of WF3⁺: the triplet is lower in PBE0-D3(BJ) and B2GP-PLYP-D3(BJ), by up to 0.09 eV. The relaxed WF3⁺ is taken as the singlet in every method. The triplet of WF3Cl lies too close to its singlet to be sure of its spin. Its own record has more doubts.", "ωB97M-V": 12.27, "PBE0-D3(BJ)": 12.23, "r²SCAN-D4": 12.29, "B2GP-PLYP-D3(BJ)": 12.32, "CCSD(T)": 12.33}, {"member": "e⁻ + RuF3Cl → RuF3⁺ + Cl + 2 e⁻", "note": "The methods disagree on the spin of RuF3⁺: the quintet is lower in PBE0-D3(BJ) and r²SCAN-D4, by up to 0.10 eV. The relaxed RuF3⁺ is taken as the triplet in every method. The singlet of RuF3Cl lies too close to its quintet to be sure of its spin.", "ωB97M-V": 12.92, "PBE0-D3(BJ)": 13.09, "r²SCAN-D4": 13.26, "B2GP-PLYP-D3(BJ)": 12.99, "CCSD(T)": 13.1}, {"member": "e⁻ + IrF3Cl → IrF3⁺ + Cl + 2 e⁻", "note": "The methods disagree on the spin of IrF3⁺: the quartet is lower in PBE0-D3(BJ) and r²SCAN-D4, by up to 0.18 eV. The relaxed IrF3⁺ is taken as the doublet in every method. The spin–orbit shift, which is only rough for a transition metal's ions, is 0.45 eV for this value.", "ωB97M-V": 13.62, "PBE0-D3(BJ)": 13.75, "r²SCAN-D4": 13.98, "B2GP-PLYP-D3(BJ)": 13.63, "CCSD(T)": 13.66}, {"member": "e⁻ + CF3Cl → CF3⁺ + Cl + 2 e⁻", "note": "It's within the check.", "ωB97M-V": 12.68, "PBE0-D3(BJ)": 12.7, "r²SCAN-D4": 12.7, "B2GP-PLYP-D3(BJ)": 12.62, "CCSD(T)": 12.71}, {"member": "e⁻ + SiF3Cl → SiF3⁺ + Cl + 2 e⁻", "ωB97M-V": 14.11, "PBE0-D3(BJ)": 14.15, "r²SCAN-D4": 14.17, "B2GP-PLYP-D3(BJ)": 14.05, "CCSD(T)": 14.13}, {"member": "e⁻ + GeF3Cl → GeF3⁺ + Cl + 2 e⁻", "ωB97M-V": 14.08, "PBE0-D3(BJ)": 14.08, "r²SCAN-D4": 14.13, "B2GP-PLYP-D3(BJ)": 14.05, "CCSD(T)": 14.1}, {"member": "e⁻ + SnF3Cl → SnF3⁺ + Cl + 2 e⁻", "ωB97M-V": 13.69, "PBE0-D3(BJ)": 13.65, "r²SCAN-D4": 13.69, "B2GP-PLYP-D3(BJ)": 13.67, "CCSD(T)": 13.72}, {"member": "e⁻ + SF3Cl → SF3⁺ + Cl + 2 e⁻", "ωB97M-V": 10.67, "PBE0-D3(BJ)": 10.79, "r²SCAN-D4": 10.88, "B2GP-PLYP-D3(BJ)": 10.6, "CCSD(T)": 10.59}], "agreement": {"margin": 0.05, "all methods": {"on_each_member's_sign": {"agree": 13, "disagree": 0}, "on_each_pair's_order": {"agree": 73, "disagree": 1, "too_close_to_tell": 4}}, "PBE0-D3(BJ) against ωB97M-V": {"on_each_member's_sign": {"agree": 13, "disagree": 0}, "on_each_pair's_order": {"agree": 74, "disagree": 1, "too_close_to_tell": 3}, "mean_difference": 0.0292, "mean_absolute_difference_as_percent_of_the_mean_size": 0.4, "mean_absolute_difference_in_changes_between_members_as_percent_of_their_mean_size": 8.0}, "r²SCAN-D4 against ωB97M-V": {"on_each_member's_sign": {"agree": 13, "disagree": 0}, "on_each_pair's_order": {"agree": 74, "disagree": 1, "too_close_to_tell": 3}, "mean_difference": 0.0954, "mean_absolute_difference_as_percent_of_the_mean_size": 0.7, "mean_absolute_difference_in_changes_between_members_as_percent_of_their_mean_size": 12.2}, "B2GP-PLYP-D3(BJ) against ωB97M-V": {"on_each_member's_sign": {"agree": 13, "disagree": 0}, "on_each_pair's_order": {"agree": 73, "disagree": 0, "too_close_to_tell": 5}, "mean_difference": -0.00154, "mean_absolute_difference_as_percent_of_the_mean_size": 0.3, "mean_absolute_difference_in_changes_between_members_as_percent_of_their_mean_size": 5.8}, "CCSD(T) against ωB97M-V": {"on_each_member's_sign": {"agree": 13, "disagree": 0}, "on_each_pair's_order": {"agree": 74, "disagree": 0, "too_close_to_tell": 4}, "mean_difference": 0.0254, "mean_absolute_difference_as_percent_of_the_mean_size": 0.4, "mean_absolute_difference_in_changes_between_members_as_percent_of_their_mean_size": 7.7}}}, {"quantity": "the threshold at 0 K of dissociative attachment, with the electron on what remains, in eV", "methods_and_checks": ["A threshold is the least energy that an electron has to bring for the parts at rest, with no barrier or resonance calculated, and a negative one means that the step gives out energy. Single points in PySCF, in a triple-zeta basis with diffuse functions (quadruple zeta for CCSD(T)), on ωB97X-D3(BJ) structures, with a shared spin–orbit shift and, unless the value is vertical, zero-point energy. A member may never have been made. Each ion has the lowest form that any start reached. Other isomers weren't searched for, and may lie lower. Thresholds of attachment aren't checked against measurements."], "members": [{"member": "e⁻ + TiF3Cl → TiF3⁻ + Cl", "note": "In the reference determinant of CCSD(T), TiF3⁻ is a mixture of spins (⟨S²⟩ is 0.57, against 0.00 for a pure singlet), which makes CCSD(T) less sure.", "ωB97M-V": 2.83, "PBE0-D3(BJ)": 3.12, "r²SCAN-D4": 3.52, "B2GP-PLYP-D3(BJ)": 3.14, "CCSD(T)": 3.09}, {"member": "e⁻ + ZrF3Cl → ZrF3⁻ + Cl", "ωB97M-V": 4.08, "PBE0-D3(BJ)": 4.14, "r²SCAN-D4": 4.29, "B2GP-PLYP-D3(BJ)": 4.08, "CCSD(T)": 3.96}, {"member": "e⁻ + HfF3Cl → HfF3⁻ + Cl", "ωB97M-V": 4.09, "PBE0-D3(BJ)": 4.11, "r²SCAN-D4": 4.29, "B2GP-PLYP-D3(BJ)": 4.07, "CCSD(T)": 3.96}, {"member": "e⁻ + TaF3Cl → TaF3⁻ + Cl", "ωB97M-V": 3.38, "PBE0-D3(BJ)": 3.5, "r²SCAN-D4": 3.67, "B2GP-PLYP-D3(BJ)": 3.4, "CCSD(T)": 3.25}, {"member": "e⁻ + MoF3Cl → MoF3⁻ + Cl", "note": "The triplet of MoF3⁻ lies too close to its quintet to be sure of its spin.", "ωB97M-V": 2.06, "PBE0-D3(BJ)": 2.12, "r²SCAN-D4": 2.35, "B2GP-PLYP-D3(BJ)": 2.08, "CCSD(T)": 1.94}, {"member": "e⁻ + WF3Cl → WF3⁻ + Cl", "note": "The triplet of WF3Cl lies too close to its singlet to be sure of its spin.", "ωB97M-V": 2.64, "PBE0-D3(BJ)": 2.62, "r²SCAN-D4": 2.91, "B2GP-PLYP-D3(BJ)": 2.64, "CCSD(T)": 2.51}, {"member": "e⁻ + RuF3Cl → RuF3⁻ + Cl", "note": "CCSD(T) is unsure, since its triples move it by 0.61 eV for this value. The singlet of RuF3Cl lies too close to its quintet to be sure of its spin.", "ωB97M-V": -0.78, "PBE0-D3(BJ)": -0.3, "r²SCAN-D4": 0.26, "B2GP-PLYP-D3(BJ)": -0.61, "CCSD(T)": -0.71}, {"member": "e⁻ + IrF3Cl → IrF3⁻ + Cl", "note": "The doublet of IrF3⁻ lies too close to its quartet to be sure of its spin.", "ωB97M-V": -0.17, "PBE0-D3(BJ)": 0.18, "r²SCAN-D4": 0.58, "B2GP-PLYP-D3(BJ)": -0.06, "CCSD(T)": -0.18}, {"member": "e⁻ + CF3Cl → CF3⁻ + Cl", "ωB97M-V": 1.94, "PBE0-D3(BJ)": 2.12, "r²SCAN-D4": 2.07, "B2GP-PLYP-D3(BJ)": 1.89, "CCSD(T)": 1.91}, {"member": "e⁻ + SiF3Cl → SiF3⁻ + Cl", "ωB97M-V": 2.56, "PBE0-D3(BJ)": 2.62, "r²SCAN-D4": 2.77, "B2GP-PLYP-D3(BJ)": 2.63, "CCSD(T)": 2.67}, {"member": "e⁻ + GeF3Cl → GeF3⁻ + Cl", "ωB97M-V": 0.15, "PBE0-D3(BJ)": 0.27, "r²SCAN-D4": 0.31, "B2GP-PLYP-D3(BJ)": 0.23, "CCSD(T)": 0.31}, {"member": "e⁻ + SnF3Cl → SnF3⁻ + Cl", "ωB97M-V": -0.59, "PBE0-D3(BJ)": -0.53, "r²SCAN-D4": -0.49, "B2GP-PLYP-D3(BJ)": -0.68, "CCSD(T)": -0.55}, {"member": "e⁻ + SF3Cl → SF3⁻ + Cl", "ωB97M-V": -0.54, "PBE0-D3(BJ)": -0.42, "r²SCAN-D4": -0.32, "B2GP-PLYP-D3(BJ)": -0.69, "CCSD(T)": -0.63}], "agreement": {"margin": 0.05, "all methods": {"on_each_member's_sign": {"agree": 11, "disagree": 2}, "on_each_pair's_order": {"agree": 70, "disagree": 5, "too_close_to_tell": 3}}, "PBE0-D3(BJ) against ωB97M-V": {"on_each_member's_sign": {"agree": 12, "disagree": 1}, "on_each_pair's_order": {"agree": 72, "disagree": 2, "too_close_to_tell": 4}, "mean_difference": 0.146, "mean_absolute_difference_as_percent_of_the_mean_size": 7.5, "mean_absolute_difference_in_changes_between_members_as_percent_of_their_mean_size": 7.4}, "r²SCAN-D4 against ωB97M-V": {"on_each_member's_sign": {"agree": 11, "disagree": 2}, "on_each_pair's_order": {"agree": 72, "disagree": 3, "too_close_to_tell": 3}, "mean_difference": 0.351, "mean_absolute_difference_as_percent_of_the_mean_size": 17.7, "mean_absolute_difference_in_changes_between_members_as_percent_of_their_mean_size": 13.7}, "B2GP-PLYP-D3(BJ) against ωB97M-V": {"on_each_member's_sign": {"agree": 13, "disagree": 0}, "on_each_pair's_order": {"agree": 73, "disagree": 2, "too_close_to_tell": 3}, "mean_difference": 0.0362, "mean_absolute_difference_as_percent_of_the_mean_size": 4.2, "mean_absolute_difference_in_changes_between_members_as_percent_of_their_mean_size": 6.2}, "CCSD(T) against ωB97M-V": {"on_each_member's_sign": {"agree": 13, "disagree": 0}, "on_each_pair's_order": {"agree": 74, "disagree": 1, "too_close_to_tell": 3}, "mean_difference": -0.00923, "mean_absolute_difference_as_percent_of_the_mean_size": 5.4, "mean_absolute_difference_in_changes_between_members_as_percent_of_their_mean_size": 6.9}}}]}